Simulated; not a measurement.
{"formula": "Sn3BiAs4", "space_group": "Cmmm", "property": "Bader charges", "method": {"name": "r²SCAN+rVV10, with Bader's analysis of the density", "program": "our DFT code", "known_error": "In our tests on over 100 crystals, our DFT code's and VASP's mean charges of an element differed by 0.01 e in the median, and by about 0.3 e at most, in perchlorates, where our DFT code's match a calculation with all the electrons."}, "notes": ["A Bader charge is not an oxidation state: in a salt it's usually smaller, and in an alloy it also counts how the atoms share the space.", "Our own script averages the atoms' charges, and gives any maximum of the density on a bond between two like atoms of a non-metal or metalloid to those atoms.", "Electrons between the atoms, as in an electride, count as an atom's unless the density has a maximum there.", "The values leave out spin–orbit coupling."], "structure": {"cell": {"a": 8.199, "b": 11.564, "c": 4.089}, "sites": [["Sn", "2a", 0, 0, 0], ["Sn", "4f", 0.25, 0.25, 0.5], ["Bi", "2b", 0.5, 0, 0], ["As", "4h", 0.241, 0, 0.5], ["As", "4i", 0, 0.2458, 0]], "relaxed_in": "r²SCAN+rVV10", "starting_structure": "a calculated one from the Alexandria database"}, "values": {"mean_charges_e": {"Sn": 0.74, "Bi": 0.66, "As": -0.72}, "mean_basin_volumes_Å3": {"Sn": 22.0, "Bi": 25.3, "As": 25.7}}, "ground_state": {"method": "r²SCAN+rVV10", "program": "our DFT code", "energy_above_hull_meV_per_atom": 29, "magnetic_order": "none"}, "run_times": {"this_property": ["Our DFT code, r²SCAN+rVV10 single point with Bader charges (8 atoms, 432 k-points): 24 s on 4 vCPUs (AMD EPYC)."]}}